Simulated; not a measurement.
{"formula": "Mn3RuPt12", "space_group": "P4/mmm", "property": "relaxed structure and formation energy", "method": {"name": "r²SCAN", "program": "our DFT code", "known_error": "On magnetic metals in our tests, it missed measured formation enthalpies by 0.08 eV per atom and volumes by 2% on average. Its competing phases and elements may have used any of our builds. Put on one zero, their energies agreed within 0.13 meV per atom in nine of ten, but about one magnetic run in fifty ended in another state."}, "notes": ["A learned potential took the relaxation's first steps, and DFT finished it. No distortion of lower symmetry was looked for, except any that an order of spins or orbitals brings, so the crystal may be unstable against one.", "The values with spin–orbit coupling rest on a further run, with no atom moved and the spins started along c. All the others leave it out. In our tests on six compounds, our DFT code and VASP differed by 0.01 eV per atom on average in the coupling's effect on the formation energy.", "The hull is built from a list of measured and predicted phases of these elements, in the same method. Most of those were relaxed by a learned potential and then loosely by DFT, which in a few left the potential's cell as it was.", "In our tests the cohesive energies of 22 transition metals missed by 0.4 eV per atom on average, and a compound carries its elements' errors in proportion.", "The states at the Fermi level are averaged over about 0.1 eV.", "A label such as Mn1 counts that element's sites, in the structure's order.", "The formation energy is relative to antiferromagnetic δ-Mn (lower in r²SCAN than its usual form), hcp Ru and fcc Pt.", "Our list of phases has no other structure of this formula, so none was compared.", "The magnetic orders were compared without spin–orbit coupling, which is strong on Ru, and can change which is lowest.", "r²SCAN can give a metal moments that are too large, or that the real one lacks, and can choose the wrong order."], "structure": {"cell": {"a": 3.913, "c": 15.709}, "sites": [["Mn", "1a", 0, 0, 0], ["Mn", "2g", 0, 0, 0.2471], ["Ru", "1b", 0, 0, 0.5], ["Pt", "1c", 0.5, 0.5, 0], ["Pt", "1d", 0.5, 0.5, 0.5], ["Pt", "2h", 0.5, 0.5, 0.2494], ["Pt", "4i", 0, 0.5, 0.1244], ["Pt", "4i", 0, 0.5, 0.3745]], "relaxed_in": "r²SCAN", "before_relaxation": {"source": "a calculated one from the Alexandria database", "space_group": "P4/mmm", "cell": {"a": 3.929, "c": 15.765}, "sites": [["Mn", "1a", 0, 0, 0], ["Mn", "2g", 0, 0, 0.249], ["Ru", "1b", 0, 0, 0.5], ["Pt", "1c", 0.5, 0.5, 0], ["Pt", "1d", 0.5, 0.5, 0.5], ["Pt", "2h", 0.5, 0.5, 0.2495], ["Pt", "4i", 0, 0.5, 0.1247], ["Pt", "4i", 0, 0.5, 0.3746]]}}, "values": {"formation_energy_eV_per_atom": -0.377, "energy_above_hull_meV_per_atom": 19, "cohesive_energy_eV_per_atom": 5.64, "band_gap_eV": 0.0, "states_at_fermi_level_per_eV_per_atom": 0.72, "unenhanced_sommerfeld_coefficient_mJ_per_K2_per_mol_of_atoms": 1.7, "density_g_per_cm3": 17.99, "volume_Å3_per_atom": 15.04, "magnetic_order": "ferromagnetic", "kind_of_order_is_decided_in_this_method": true, "net_moment_μB_per_formula_unit": 17.93, "formation_energy_with_spin_orbit_eV_per_atom": -0.358, "band_gap_with_spin_orbit_eV": 0.0, "states_at_fermi_level_with_spin_orbit_per_eV_per_atom": 0.75, "dimensions_of_bonding": 3, "is_polar": false, "nearest_neighbours_Å": {"Mn–Pt": 2.75, "Pt–Pt": 2.76, "Ru–Pt": 2.77}, "neighbours": {"Mn1 and Mn2": "12 Pt at 2.75 to 2.80 Å [cuboctahedron]", "Ru": "12 Pt (4 at 2.77 and 8 at 2.78 Å) [cuboctahedron]", "Pt1, Pt3 and Pt4": "8 Pt at 2.76 to 2.77 Å and 4 Mn at 2.75 to 2.77 Å [cuboctahedron]", "Pt2": "4 Ru at 2.77 Å and 8 Pt at 2.78 Å [cuboctahedron]", "Pt5": "8 Pt (6 at 2.77 and 2 at 2.78 Å), 2 Ru at 2.78 Å and 2 Mn at 2.80 Å [cuboctahedron]"}, "shortest_distances_of_other_pairs_Å": {"Mn–Mn": 3.88, "Ru–Ru": 3.91, "Mn–Ru": 3.97}, "lowest_mixture_of_other_formulas": [{"formula": "MnPt3", "space_group": "Pm-3m", "share_of_atoms": 0.5, "formation_energy_eV_per_atom": -0.515, "structure_is_from": "the Materials Project"}, {"formula": "MnPt5", "space_group": "Cmmm", "share_of_atoms": 0.375, "formation_energy_eV_per_atom": -0.357, "structure_is_from": "Alexandria"}, {"formula": "RuPt", "space_group": "P4/nmm", "share_of_atoms": 0.125, "formation_energy_eV_per_atom": -0.037, "structure_is_from": "Alexandria"}], "energy_above_that_mixture_meV_per_atom": 19}, "run_times": {"relaxation_and_ground_state": ["The learned potential PET-OMat, first guess at the structure, which DFT may not use (16 atoms): 10 s on 4 vCPUs (AMD EPYC).", "Our DFT code, r²SCAN single point, 2 runs (16 atoms, spin-polarised): 25 s (32 k-points) and 2.0 min (200 k-points, light settings) on 4 vCPUs (Intel Xeon).", "Our DFT code, r²SCAN single point, 18 runs (spin-polarised): from 11 s (16 atoms, 243 k-points, light settings) to 2.7 min (32 atoms, 432 k-points) on 16 vCPUs, summing to 17 min.", "Our DFT code, r²SCAN relaxation, 4 runs (spin-polarised): from 24 s (16 atoms, 196 k-points, 5 steps) to 79 s (16 atoms, 864 k-points, 4 steps) on 16 vCPUs (Intel Xeon), summing to 3.8 min.", "Our DFT code, r²SCAN single point with band energies (16 atoms, 864 k-points, bands at 111 k-points, spin-polarised): 91 s on 16 vCPUs (Intel Xeon).", "Our DFT code, r²SCAN single point with density of states (16 atoms, 98 k-points, 784-point k-mesh for the density of states, spin-polarised): 35 s on 16 vCPUs (Intel Xeon).", "Our DFT code, r²SCAN+SOC single point with density of states (16 atoms, 98 k-points, 784-point k-mesh for the density of states): 2.5 min on 16 vCPUs (Intel Xeon).", "Together these used 7.1 vCPU-hours."]}}